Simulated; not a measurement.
{"formula": "V3CoRu2", "space_group": "P4/mmm", "property": "Bader charges", "method": {"name": "r²SCAN, with Bader's analysis of the density", "program": "our DFT code", "known_error": "In our tests on over 100 crystals, our DFT code's and VASP's mean charges of an element differed by 0.01 e in the median, and by about 0.3 e at most, in perchlorates, where our DFT code's match a calculation with all the electrons."}, "notes": ["Sites are numbered by element in the order of the structure's list, and are given only where an element's atoms differ by 0.05 e or more.", "A Bader charge is not an oxidation state: in a salt it's usually smaller, and in an alloy it also counts how the atoms share the space.", "Our own script averages the atoms' charges, and gives any maximum of the density on a bond between two like atoms of a non-metal or metalloid to those atoms.", "Electrons between the atoms, as in an electride, count as an atom's unless the density has a maximum there.", "The remaining notes are on the crystal's structure and ground state.", "r²SCAN puts the magnetic metals Cr, Fe and Co too low in energy beside many of their compounds, so one that has been made can seem unstable, most of all where that element is among its competing phases.", "r²SCAN can give a metal moments that are too large, or that the real one lacks, and can choose the wrong order."], "values": {"mean_charges_e": {"V": 1.04, "Co": -0.8, "Ru": -1.15}, "charges_of_unlike_sites_e": {"V1": 1.11, "V2": 1.0}, "mean_basin_volumes_Å3": {"V": 9.6, "Co": 13.6, "Ru": 17.6}}, "structure": {"cell": {"a": 2.971, "c": 8.81}, "sites": [["V", "1a", 0, 0, 0], ["V", "2g", 0, 0, 0.3449], ["Co", "1d", 0.5, 0.5, 0.5], ["Ru", "2h", 0.5, 0.5, 0.1722]], "relaxed_in": "r²SCAN", "starting_structure": "a calculated one from the Alexandria database"}, "ground_state": {"method": "r²SCAN", "program": "our DFT code", "energy_above_hull_meV_per_atom": 30, "magnetic_order": "ferrimagnetic"}, "run_times": {"this_property": ["Our DFT code, r²SCAN single point with Bader charges (6 atoms, 1,152 k-points, spin-polarised): 48 s on 4 vCPUs (AMD EPYC)."]}}